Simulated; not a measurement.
{"formula": "Nb3SiB", "space_group": "Cmcm", "property": "Bader charges", "method": {"name": "r²SCAN, with Bader's analysis of the density", "program": "our DFT code", "known_error": "In our tests on over 100 crystals, our DFT code's and VASP's mean charges of an element differed by 0.01 e in the median, and by about 0.3 e at most, in perchlorates, where our DFT code's match a calculation with all the electrons."}, "notes": ["Sites are numbered by element in the order of the structure's list, and are given only where an element's atoms differ by 0.05 e or more.", "A Bader charge is not an oxidation state: in a salt it's usually smaller, and in an alloy it also counts how the atoms share the space.", "Our own script averages the atoms' charges, and gives any maximum of the density on a bond between two like atoms of a non-metal or metalloid to those atoms.", "Electrons between the atoms, as in an electride, count as an atom's unless the density has a maximum there."], "values": {"mean_charges_e": {"Nb": 0.98, "Si": -1.33, "B": -1.61}, "charges_of_unlike_sites_e": {"Nb1": 1.04, "Nb2": 0.95}, "mean_basin_volumes_Å3": {"Nb": 14.6, "Si": 18.6, "B": 12.0}}, "structure": {"cell": {"a": 3.399, "b": 10.356, "c": 8.471}, "sites": [["Nb", "4c", 0, 0.058, 0.25], ["Nb", "8f", 0, 0.3608, 0.0563], ["Si", "4c", 0, 0.7481, 0.25], ["B", "4a", 0, 0, 0]], "relaxed_in": "r²SCAN", "starting_structure": "a calculated one from the Open Quantum Materials Database"}, "ground_state": {"method": "r²SCAN", "program": "our DFT code", "energy_above_hull_meV_per_atom": 105, "magnetic_order": "none"}, "run_times": {"this_property": ["Our DFT code, r²SCAN single point with Bader charges (10 atoms, 576 k-points): 69 s on 4 vCPUs (Intel Xeon)."]}}